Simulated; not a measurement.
{"formula": "C14H8N2O6U", "space_group": "P-1", "property": "orbital make-up of the electronic states", "method": {"name": "r²SCAN+rVV10, with Löwdin's projections of the states", "program": "our DFT code", "known_error": "In our tests on 61 crystals, our DFT code and VASP agreed within 0.05 eV on a centre and 1 point on a share nine times in ten, but another choice of orbitals often changes a share by 10 to 60% of itself, and typically moves a centre by 0.1 eV, or by 0.3 for an early metal's d and 0.7 for a metal's p."}, "notes": ["Our DFT code projects the states on free atoms' orbitals, made orthogonal by Löwdin's method, and our own script averages over energy, so counts and shares are approximate.", "A shell's centre is the mean energy of the middle 80% of its filled states, over all its element's atoms, and its marks are the means around their 10% and 90% points. Its count includes its share of the bonds, so a formally empty shell has one too.", "What a shell has below the lowest energy that is counted, as in the 2s bands of N, O and F, is left out, so its count can be short.", "Energies are from the valence-band top, and states are counted down to −12 eV. A shell may have gaps between its marks, so its centre is a mean and needn't be a level. Weight in a distant band can pull a mark far out, and the centre too.", "In reality the 5f states of U are much changed by spin–orbit coupling and by correlation, which are left out, so their figures are only a rough guide.", "The shares of the highest filled and the lowest empty state are means over any states that are degenerate with them. Those within 0.3 eV can differ, since a flatter band nearby can outweigh that state.", "The rest of the states lies in shells that aren't named, such as most elements' outer s, or in no orbital, as between the atoms. Most metals' empty p shells aren't projected on, so their neighbours' counts and shares take in part of that weight.", "The d shell of U is wide enough to take in part of the neighbours' states, so its weight in the filled states can be too high.", "The remaining notes are on the crystal's structure and ground state.", "The gap in r²SCAN+rVV10 is typically 20 to 30% too narrow, by our tests.", "With spin–orbit coupling a gap in r²SCAN+rVV10 is usually too narrow, so it needn't be nearer the real one than the gap without."], "values": {"filled_shells": {"N 2p": {"electrons_per_atom": 3.2, "centre_eV": -4.18, "lower_mark_eV": -8.5, "upper_mark_eV": -0.1}, "H 1s": {"electrons_per_atom": 0.7, "centre_eV": -5.85, "lower_mark_eV": -9.9, "upper_mark_eV": -3.1}, "U 6d": {"electrons_per_atom": 1.7, "centre_eV": -4.61, "lower_mark_eV": -8.2, "upper_mark_eV": -2.8}, "U 5f": {"electrons_per_atom": 2.6, "centre_eV": -2.71, "lower_mark_eV": -4.7, "upper_mark_eV": -1.6}, "C 2p": {"electrons_per_atom": 2.6, "centre_eV": -5.02, "lower_mark_eV": -9.6, "upper_mark_eV": -1.2}, "O 2p": {"electrons_per_atom": 4.5, "centre_eV": -3.86, "lower_mark_eV": -7.6, "upper_mark_eV": -1.9}}, "shares_within_0.3_eV_of_the_valence_band_top_percent": {"N 2p": 66, "C 2p": 14, "H 1s": 1, "the rest": 19}, "shares_within_0.3_eV_of_the_conduction_band_bottom_percent": {"U 5f": 89, "C 2p": 5, "N 2p": 2, "O 2p": 2, "the rest": 1}, "shares_of_the_highest_filled_state_percent": {"N 2p": 64, "C 2p": 16, "H 1s": 1, "the rest": 19}, "shares_of_the_lowest_empty_state_percent": {"U 5f": 72, "C 2p": 16, "N 2p": 9, "O 2p": 2, "the rest": 1}}, "structure": {"cell": {"a": 5.005, "b": 5.54, "c": 12.933, "alpha": 96.21, "beta": 92.63, "gamma": 109.87}, "sites": [["N", "2i", 0.4147, 0.061, 0.4974], ["H", "2i", 0.1331, 0.3634, 0.5091], ["H", "2i", 0.1017, 0.658, 0.667], ["H", "2i", 0.3228, 0.9122, 0.3089], ["H", "2i", 0.3534, 0.623, 0.153], ["U", "1a", 0, 0, 0], ["C", "2i", 0.2265, 0.5328, 0.671], ["C", "2i", 0.2431, 0.3708, 0.5842], ["C", "2i", 0.3618, 0.7075, 0.8594], ["C", "2i", 0.3751, 0.5363, 0.7655], ["C", "2i", 0.408, 0.2128, 0.5911], ["C", "2i", 0.4469, 0.7867, 0.3135], ["C", "2i", 0.4635, 0.6247, 0.2271], ["O", "2i", 0.0208, 0.764, 0.0796], ["O", "2i", 0.1716, 0.8099, 0.8603], ["O", "2i", 0.4555, 0.2528, 0.0632]], "relaxed_in": "r²SCAN+rVV10", "starting_structure": "a measured one from the Crystallography Open Database"}, "ground_state": {"method": "r²SCAN+rVV10", "program": "our DFT code", "energy_above_hull_meV_per_atom": 260, "magnetic_order": "none"}, "notes_on_the_results": {"notes": ["The remaining notes are on the crystal's structure and ground state.", "Its volume ends 6% smaller than in the measured structure from which it began. The calculation leaves out thermal and zero-point expansion."]}, "run_times": {"this_property": ["Our DFT code, r²SCAN+rVV10 single point with density of states (31 atoms, 90 k-points, 660-point k-mesh for the density of states): 72 s on 16 vCPUs (AMD EPYC)."]}}